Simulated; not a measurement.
{"formula": "BaMn2Sb2", "space_group": "I4/mmm", "property": "the elastic constants, and the bulk, shear and Young's moduli, in a hybrid", "method": {"name": "small strains in a hybrid, starting from the crystal as relaxed in PBE0", "program": "dft", "run_in": "PBE0", "as_run": ["The DFT code strained the relaxed crystal in PBE0. Its stresses aren't corrected for its coarse k-mesh, since we make no such correction for a magnetic insulator."], "in_general": "The crystal is strained slightly along each independent direction, in the hybrid that relaxed it and its own magnetic order. Each cell's atoms are relaxed on a coarse k-mesh, and r²SCAN's change of stress on a fine one corrects for that, except in a magnetic or correlated insulator, or where a strain nearly closes r²SCAN's gap. The moduli are Hill's means at 0 K. The DFT code relaxes the crystal and each strained cell's atoms, and gives the stresses. Our own scripts combine them and fit the constants."}, "notes": ["The DFT code strained the relaxed crystal in PBE0. Its stresses aren't corrected for its coarse k-mesh, since we make no such correction for a magnetic insulator."], "values": {"bulk_modulus_in_GPa": 39, "shear_modulus_in_GPa": 20, "Young's_modulus_in_GPa": 51}, "structure": {"cell": {"a": 4.465, "c": 14.495}, "sites": [["Ba", "2a", 0, 0, 0], ["Mn", "4d", 0, 0.5, 0.25], ["Sb", "4e", 0, 0, 0.3659]], "relaxed_in": "PBE0", "starting_structure": "a calculated one from the Materials Project"}, "notes_on_the_results": {"notes": ["Elastic constants in GPa (atoms relaxed under strains of about 1%, x along a and y in the plane of a and b): C₁₁ = 84.6, C₁₂ = 12.6, C₁₃ = 24.8, C₃₃ = 60.4, C₄₄ = 14.6, C₆₆ = 20.9.", "A polycrystal, by Hill's mean: bulk modulus 39.2 GPa, shear modulus 20.0 GPa, Young's modulus 51.4 GPa, Poisson's ratio 0.28."]}, "run_times": {"this_calculation": ["PBE0 relaxation in a fixed cell for the elastic constants, 5 runs (5 atoms, 75 k-points, spin-polarised): from 27 s (2 steps) to 85 s (4 steps) on 16 vCPUs, summing to 5.2 min."]}}